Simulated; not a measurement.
{"formula": "MoSeS", "space_group": "P-3m1", "property": "phonon spectrum", "method": {"name": "harmonic phonons by finite displacements in r²SCAN+rVV10", "program": "The DFT code for the forces and phonopy 4.13 for the interpolation, with our own scripts for the force constants and sums", "known_error": "In our tests of r²SCAN on insulators without moments, the highest optical frequency at Γ, without any longitudinal shift, was typically 1.3% from the measured one (91 crystals) and the entropy at 298 K 1.2% (62), with nine in ten within about 6 and 4%, but one soft polar mode was 30% too low."}, "notes": ["The force constants are from frozen waves at 8 distinct wavevectors, on a superlattice that is at least 11 Å across.", "The LO–TO splitting is from Born charges and ε∞ found by perturbation theory with r²SCAN.", "The sums over the modes are given whether or not the crystal survives to each temperature, and leave out anharmonicity and thermal expansion.", "An instability between the calculated wavevectors could be missed, as could a weak one to a uniform strain.", "The Debye temperature is that of a Debye spectrum with the same mean frequency, and can lie far from the usual one, which rests on the sound waves.", "The dispersion's lines are in the reciprocal axes of the conventional cell, and run from Γ up to the wave that doubles the primitive cell. A point with * is interpolated, which is least sure for the lowest branches, and can make a real mode imaginary. At ζ = 0 the longitudinal modes have their shift for that direction."], "caution": "Some of these results are doubtful; see the notes after them.", "structure": {"cell": {"a": 3.241, "c": 12.871}, "sites": [["Mo", "2c", 0, 0, 0.2375], ["Se", "2d", "1/3", "2/3", 0.3688], ["S", "2d", "1/3", "2/3", 0.1193]], "relaxed_in": "r²SCAN+rVV10", "starting_structure": "a calculated one from the Materials Project"}, "values": {"has_imaginary_modes": false, "highest_frequency_cm-1": 446, "optical_frequencies_at_gamma_cm-1": [21, 21, 43, 207, 207, 208, 208, 293, 297, 352, 352, 353, 353, 441, 446], "frequencies_at_zone_boundary_cm-1": {"A": [12, 12, 17, 17, 30, 30, 207, 207, 208, 208, 295, 295, 352, 352, 353, 353, 441, 446], "M": [125, 129, 146, 152, 186, 188, 233, 236, 246, 246, 281, 282, 338, 340, 352, 357, 378, 383], "L": [126, 127, 149, 150, 186, 188, 234, 235, 244, 247, 280, 283, 338, 340, 352, 357, 378, 383]}, "dispersion_cm-1": {"(ζ, 0, 0)": {"ζ = 0": [0, 0, 0, 21, 21, 43, 207, 208, 208, 208, 293, 297, 352, 353, 353, 353, 441, 446], "ζ = 1/8*": [31, 45, 55, 59, 83, 84, 211, 213, 221, 223, 287, 290, 350, 352, 355, 356, 429, 435], "ζ = 1/4*": [76, 84, 96, 99, 146, 149, 220, 223, 241, 244, 278, 279, 346, 348, 358, 360, 403, 408], "ζ = 3/8*": [119, 122, 122, 131, 179, 183, 230, 232, 245, 249, 278, 282, 341, 343, 355, 359, 383, 388], "ζ = 1/2": [125, 129, 146, 152, 186, 188, 233, 236, 246, 246, 281, 282, 338, 340, 352, 357, 378, 383]}, "(ζ, ζ, 0)": {"ζ = 0": [0, 0, 0, 21, 21, 43, 207, 208, 208, 208, 293, 297, 352, 353, 353, 353, 441, 446], "ζ = 1/6": [92, 94, 116, 118, 153, 157, 229, 230, 243, 247, 275, 276, 348, 348, 357, 359, 393, 399], "ζ = 1/4*": [135, 137, 155, 157, 168, 168, 237, 241, 259, 260, 269, 269, 349, 349, 354, 356, 367, 371], "ζ = 1/3": [151, 151, 152, 158, 183, 183, 235, 235, 256, 259, 277, 277, 347, 350, 353, 353, 359, 359], "ζ = 1/2": [125, 129, 146, 152, 186, 188, 233, 236, 246, 246, 281, 282, 338, 340, 352, 357, 378, 383]}, "(0, 0, ζ)": {"ζ = 0": [0, 0, 0, 21, 21, 43, 207, 207, 208, 208, 293, 297, 352, 352, 353, 353, 441, 446], "ζ = 1/8*": [4, 4, 8, 21, 21, 42, 207, 207, 208, 208, 293, 296, 352, 352, 353, 353, 441, 446], "ζ = 1/4*": [8, 8, 16, 20, 20, 39, 207, 207, 208, 208, 294, 296, 352, 352, 353, 353, 441, 446], "ζ = 3/8*": [11, 11, 18, 18, 24, 35, 207, 207, 208, 208, 294, 296, 352, 352, 353, 353, 441, 446], "ζ = 1/2": [12, 12, 17, 17, 30, 30, 207, 207, 208, 208, 295, 295, 352, 352, 353, 353, 441, 446]}}, "density_of_states": {"bin_width_cm-1": 25, "percent_of_modes": [0, 2, 2, 3, 6, 10, 6, 5, 4, 15, 7, 8, 0, 10, 15, 5, 2, 1]}, "mean_frequency_cm-1": 248, "mean_frequency_by_element_cm-1": {"Mo": 238, "Se": 193, "S": 313}, "debye_temperature_of_the_mean_frequency_K": 476, "widest_gap_cm-1": 41, "branch_groups": [{"branches": 6, "range_cm-1": [0, 188], "kinetic_energy_percent": {"Se": 51, "Mo": 39}}, {"branches": 6, "range_cm-1": [207, 297], "kinetic_energy_percent": {"Se": 46, "Mo": 30, "S": 24}}, {"branches": 6, "range_cm-1": [338, 446], "kinetic_energy_percent": {"S": 67, "Mo": 31}}], "zero_point_energy_meV_per_atom": 46.1, "vibrational_free_energy_meV_per_atom": {"50 K": 46, "100 K": 44, "200 K": 32, "298 K": 11, "600 K": -95, "1000 K": -293}, "vibrational_entropy_J_per_K_mol_atoms": {"50 K": 1.7, "100 K": 6.3, "200 K": 16.7, "298 K": 24.8, "600 K": 41.1, "1000 K": 53.5}, "isochoric_heat_capacity_J_per_K_mol_atoms": {"50 K": 3.5, "100 K": 10.6, "200 K": 18.9, "298 K": 21.9, "600 K": 24.1, "1000 K": 24.6}, "isochoric_specific_heat_at_298_K_J_per_g_K": 0.317, "mean_on_site_force_constant_N_per_m": {"Mo": 381, "Se": 196, "S": 199}, "rms_displacement_along_one_axis_at_298_K_Å": {"Mo": 0.069, "Se": 0.078, "S": 0.079}, "rms_displacement_along_one_axis_at_0_K_Å": {"Mo": 0.032, "Se": 0.037, "S": 0.045}, "rms_displacement_by_axis_at_298_K_Å": {"Mo": {"c": 0.083, "perpendicular to c": 0.061}, "Se": {"c": 0.086, "perpendicular to c": 0.074}, "S": {"c": 0.086, "perpendicular to c": 0.075}}}, "measured": ["Measured on MoSSe (P3m1): highest zone-centre phonon 442 cm⁻¹ (film, 1 layer, 10 K, Raman).", "Measured on MoSSe (Janus 2H-type monolayer, P3m1): highest zone-centre phonon 441 cm⁻¹ (monolayer, 298 K, Raman).", "Measured on MoSSe (Janus 2H-type monolayer, P3m1): highest zone-centre phonon 444 cm⁻¹ (monolayer, 10 K, Raman)."], "ground_state": {"method": "r²SCAN+rVV10", "program": "dft", "energy_above_hull_meV_per_atom": 16, "magnetic_order": "none"}, "notes_on_the_results": {"notes": ["The optical frequencies at Γ are without the shift of the longitudinal modes, which takes none above the highest.", "The zone's boundary is listed only where a wave doubles the cell. The softest mode there has 47% of its kinetic energy on Mo, 38% on Se and 16% on S, and moves the atoms mostly perpendicular to c.", "The displacements are rough, since they rest on long waves that slide layers, chains or molecules past one another.", "The remaining notes are on the crystal's structure and ground state.", "At its size, the gap in r²SCAN+rVV10 is typically 20 to 40% too narrow, by our tests, and can be under half the real one."]}, "run_times": {"this_property": ["r²SCAN+rVV10 single point, 38 runs: from 17 s (6 atoms, 648 k-points) to 2.5 min (36 atoms, 108 k-points) on 16 vCPUs (AMD EPYC), summing to 35 min.", "r²SCAN DFPT permittivity and Born charges with their ground state (6 atoms, 225 k-points, further k-points of its own for the field's response): 40 s on 4 vCPUs (Intel Xeon).", "phonopy, phonon spectrum and thermal properties from given force constants (6 atoms): 2 s on 4 vCPUs (Intel Xeon).", "phonopy, phonon density of states from given force constants (6 atoms): 2 s on 4 vCPUs (Intel Xeon).", "phonopy, phonon dispersion from given force constants (6 atoms): 1 s on 4 vCPUs (Intel Xeon).", "Together these used 9.4 vCPU-hours."]}}